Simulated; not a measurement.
{"formula": "Ge2ON2", "space_group": "Cmc2_1", "property": "refractive index and optical absorption", "method": {"name": "r²SCAN by independent particles, moved to HSE06's gap, without excitons, local fields, phonons or spin–orbit coupling", "program": "dft", "known_error": "In our tests on 54 crystals with direct gaps over 1.2 eV, it missed the refractive index measured below the gap by 3% on average, while Abbe numbers were about a quarter too high, and absorption near the edge was often only half the measured."}, "notes": ["The remaining notes are on the crystal's structure and ground state.", "A crystal with this formula and space group has been made, but this one began from another, predicted structure, and needn't have the same arrangement of atoms.", "The gap in r²SCAN is typically 20 to 30% too narrow, by our tests."], "caution": "The crystal's structure or ground state is in some doubt; see the notes after the results.", "structure": {"cell": {"a": 3.063, "b": 17.633, "c": 4.84}, "sites": [["Ge", "4a", 0, 0.0574, 0], ["Ge", "4a", 0, 0.2912, 0.3066], ["O", "4a", 0, 0.0337, 0.3534], ["N", "4a", 0, 0.227, 0.6127], ["N", "4a", 0, 0.3901, 0.4238]], "relaxed_in": "r²SCAN", "starting_structure": "a calculated one from the Alexandria database"}, "values": {"refractive_index_at_long_wavelengths": 1.94, "electronic_permittivity": 3.78, "refractive_index_at_589_nm": 1.98, "refractive_index_at_589_nm_by_polarisation": {"along a": 2.03, "along b": 1.97, "along c": 1.94}, "birefringence_at_long_wavelengths": 0.089, "birefringence_at_589_nm": 0.092, "abbe_number": 37, "onset_of_direct_absorption_at_1_per_μm_eV": 4.73, "onset_above_band_gap_eV": 0.61, "onset_of_direct_absorption_at_10_per_μm_eV": 5.4, "direct_absorption_at_589_nm_per_μm": 0, "efficiency_of_an_ideal_solar_cell_0.5_μm_thick_by_direct_absorption_percent": 0.0}, "measured": ["Measured on Ge2N2O (phase not stated): refractive index 1.8 (film, GeO2 layer nitrided by long ammonia anneal)."], "ground_state": {"method": "r²SCAN", "program": "dft", "energy_above_hull_meV_per_atom": 34, "magnetic_order": "none"}, "notes_on_the_results": {"notes": ["Every transition is moved up by 1.04 eV, which makes the least direct gap 4.12 eV, as in HSE06. That is also its band gap.", "The transition across r²SCAN's least direct gap, at Γ, is weak: its Kane energy 2|p|²/m is 0.13 eV, as a mean over polarisations (0.00 along a, 0.00 along b and 0.39 along c). The first transition at that point whose mean Kane energy is 1 eV or more lies 0.59 eV higher.", "Direct absorption that is under 1 per μm, but can still matter in a thick piece, begins at the least direct gap of 4.12 eV.", "Some polarisation reaches 1 per μm at 4.66 eV, and at 4.93 eV all of them do, a spread of 0.27 eV. By axis, it is first reached at 4.90 eV along a, 4.93 eV along b and 4.66 eV along c.", "Up to 11 eV, the mean ε₂, smoothed by 0.1 eV, has peaks of 3.1 at 7.2 eV, 4.5 at 8.6 eV and 6.6 at 10.0 eV.", "The onsets share the error of HSE06's gap. In our tests on crystals other than halides to which it gave 4 to 6 eV, HSE06 missed 14 measured band gaps by 0.4 eV on average, nearly always too narrow, and 28 edges of absorption by as much, either way.", "The remaining notes are on the crystal's structure and ground state.", "The crystal's relaxation moved far from the starting structure.", "Another structure of this formula, a measured one (COD 1001224) in space group Cmc2_1 too but with its atoms arranged differently, lies 30 meV per atom below the crystal."]}, "run_times": {"this_property": ["HSE06 single point with band energies (10 atoms, 48 k-points, bands at 1 k-point): 10 s on 16 vCPUs (AMD EPYC).", "r²SCAN single point with independent-particle optics (10 atoms, 120 k-points, 74 bands, k·p interpolation between the k-points): 32 s on 4 vCPUs (AMD EPYC).", "r²SCAN single point with independent-particle optics (10 atoms, 120 k-points, 1 k-point for the optics, 16 empty bands): 16 s on 4 vCPUs (AMD EPYC).", "Together these used 5.9 vCPU-minutes."]}}